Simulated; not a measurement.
{"material": "amorphous SiO₂/largely crystalline HfO₂ with an oxide layer of 50% Ce and 50% Y", "family": "dipole layers between amorphous silica and largely crystalline hafnia", "design": {"dopant": "Y", "codopant": "Ce", "share": 50}, "added_cations_1e14_per_cm2": {"Ce": 3.63, "Y": 3.63}, "method": "Learned potentials made this structure. NEP89 quenched the two films, and PET-MAD relaxed them, and then, with every mass set to 25 u, melted the middle of the stack at 5000 K, held it at 3200 K for 4.5 ps, cooled it to 1400 K in 9 ps and then to 100 K, and relaxed it. r²SCAN at 500 eV (PAW, Γ point, dipole correction) then relaxed it for up to 12 steps, towards 0.12 eV/Å. Atoms tagged 0 stayed where the potentials put them, and those tagged 2 moved as one body. The undoped stacks' and crystalline oxides' values were calculated beforehand in the DFT code, with the same PAW files. A threshold shift is the vacuum step of a blank, which is the same stack with a layer of HfO₂, less this stack's.", "check_against_measurements": "This method missed its check: for six elements, differences between mean shifts were 0.32 V off, where 0.25 was allowed and predicting no change gives 0.44. That supports a large change's direction, and not its size. The other quantities are unchecked. No measured shift was compared for Ce. Measured with Y alone, in other stacks: −0.14 V for 0.1 nm of its oxide, and −0.22 V for 0.7 nm (Zheng et al., IEEE Transactions on Electron Devices, 2022).", "limits": "There is no silicon channel, gate metal or fixed charge, and the layer was put at the interface by hand. The potentials have no explicit long-range electrostatics. PET-MAD's energies favour large dipoles more than r²SCAN's do, so it probably exaggerates differences between layers. The slab's free faces can set its gap. The melt's height is fixed by an assumed volume for each oxide, which the added thickness mostly repeats.", "note": "This is one small glass. Its step scatters from glass to glass by 0.6 to 1.2 V, depending on the layer, so only the mean of many is a prediction. A state's shares are as the DFT code divides it among the atoms, and another division would give other shares.", "zero_of_the_shifts": "The blank only adds HfO₂ to HfO₂, which should shift nothing, yet its vacuum step lies 0.26 ± 0.05 V from that of the stack with no layer, for an unknown cause. So the zero of these shifts is unsure by about that much, and those from the blank were mostly more negative than the measured ones.", "threshold_shift_of_all_cells_V": {"mean": -0.413, "standard_error": 0.062, "cells": 125, "mean_from_the_stack_with_no_layer": -0.145}, "r2SCAN": {"vacuum_step_hafnia_less_silica_eV": -1.685, "slab_gap_eV": 1.617, "highest_filled_state_shares": {"Si": 0.01, "O": 0.95, "Hf": 0.03, "Ce": 0.01, "Y": 0.0}, "lowest_empty_state_shares": {"Si": 0.0, "O": 0.04, "Hf": 0.0, "Ce": 0.96, "Y": 0.0}, "threshold_shift_V": -0.232, "largest_force_left_eV_per_angstrom": 0.116, "dopants": {"Ce": {"effective_coordination_number": 4.79, "oxygen_bond_angstrom": 2.216, "share_of_its_oxygens_on_Si": 0.35, "share_of_its_oxygens_on_Hf": 0.6}, "Y": {"effective_coordination_number": 4.92, "oxygen_bond_angstrom": 2.245, "share_of_its_oxygens_on_Si": 0.48, "share_of_its_oxygens_on_Hf": 0.48}}, "Si_O_Si_bridges": 41, "oxygens_on_one_Si": 14, "O_O_bonds": 0}, "structure_from_the_learned_potentials": {"cell_angstrom": [10.5, 10.5, 29.0], "elements": "Si Si O O Si O Si O O O O O Si O O O Si O O O O Si O O Si O O O O O Si O O O O O O Si O O Si O O O Si O O O O O O Si O Si O O O Si O Si Si O Si Si Si Si Si O Si O Si O O O O Hf O Hf O O Hf O O Hf Hf Hf O Hf Hf O Hf O O O O O O O O Hf Hf O O O Hf Hf O Hf O O O O O Hf O O Hf Hf O O O Hf O O O O O Hf O O O Hf Hf O O O O Hf Hf Hf O O O O Ce O O Ce O O O O Ce O O Y O Y Ce O Y O O Y O O", "tags": "1110110010101001010011110011100110001110111001110010000001111010000001102221222211111211211112222121222122122211211222111121112111222122112121211111111111111111111111", "positions_angstrom": [[9.933, 8.681, 10.91], [9.075, 5.279, 12.392], [9.556, 7.521, 9.84], [8.092, 8.083, 7.569], [0.292, 3.07, 8.9], [0.984, 8.824, 11.289], [3.524, 4.917, 7.594], [3.116, 3.634, 6.65], [5.46, 7.97, 12.151], [4.098, 6.416, 5.102], [4.484, 3.112, 11.416], [0.769, 2.7, 5.673], [4.298, 6.859, 12.549], [2.774, 8.664, 6.072], [2.64, 6.227, 7.235], [7.691, 1.428, 9.454], [5.498, 5.743, 5.735], [0.702, 4.476, 9.542], [1.29, 6.825, 5.147], [4.812, 10.078, 5.666], [4.796, 9.522, 10.111], [4.708, 4.375, 10.46], [2.292, 6.458, 15.339], [9.237, 8.43, 12.358], [6.309, 0.128, 5.861], [5.06, 5.32, 7.241], [0.279, 3.818, 15.552], [4.391, 5.69, 11.393], [3.595, 4.58, 9.234], [6.863, 2.955, 7.304], [2.055, 2.389, 6.629], [5.129, 1.66, 9.063], [4.693, 6.499, 14.082], [10.346, 6.828, 7.488], [1.585, 2.335, 8.188], [8.13, 5.674, 8.582], [9.168, 3.735, 12.005], [8.133, 0.345, 10.569], [7.121, 9.652, 10.969], [6.619, 6.899, 5.678], [9.689, 2.28, 11.689], [0.35, 1.833, 12.694], [6.39, 7.282, 9.832], [3.594, 10.123, 8.102], [2.75, 7.057, 5.841], [7.961, 5.894, 11.342], [6.203, 4.54, 9.893], [9.486, 10.058, 10.158], [6.418, 1.572, 5.101], [9.166, 7.465, 5.247], [8.455, 1.24, 11.872], [3.431, 10.082, 6.495], [10.021, 4.987, 5.736], [7.791, 7.989, 5.961], [2.642, 0.963, 6.131], [6.151, 4.342, 5.127], [6.517, 0.387, 7.446], [3.825, 7.075, 15.386], [2.744, 7.214, 12.417], [5.938, 8.593, 10.702], [4.149, 0.368, 9.415], [9.66, 3.036, 7.656], [7.179, 5.835, 9.922], [9.029, 7.041, 8.408], [10.364, 6.546, 5.877], [6.956, 3.012, 5.671], [6.589, 1.735, 8.331], [8.534, 3.008, 5.274], [9.867, 3.431, 6.082], [10.302, 2.146, 10.175], [3.742, 3.03, 12.928], [7.341, 9.453, 5.408], [5.971, 7.459, 23.892], [8.363, 9.208, 21.885], [3.163, 0.458, 23.84], [3.589, 5.755, 19.675], [5.642, 2.208, 22.081], [9.78, 0.454, 22.37], [5.97, 0.459, 23.893], [3.114, 9.209, 21.883], [6.325, 7.012, 17.545], [8.422, 5.478, 13.852], [9.637, 4.329, 20.185], [0.201, 5.8, 19.287], [1.728, 4.864, 16.453], [7.114, 9.208, 23.47], [0.299, 9.303, 18.68], [8.07, 1.898, 19.793], [4.529, 7.458, 22.366], [5.994, 1.167, 15.966], [7.877, 0.378, 16.146], [5.55, 5.751, 19.043], [9.784, 7.614, 14.873], [5.642, 5.708, 22.08], [3.113, 2.209, 21.883], [0.721, 0.455, 23.896], [3.113, 5.711, 21.884], [9.728, 1.072, 15.832], [8.411, 3.959, 23.844], [7.392, 5.366, 19.943], [1.866, 5.705, 23.471], [5.97, 3.959, 23.894], [0.391, 9.207, 22.083], [4.5, 6.509, 16.752], [7.116, 5.707, 23.471], [1.866, 2.206, 23.471], [2.169, 4.783, 18.519], [7.115, 2.207, 23.471], [0.721, 3.956, 23.899], [3.162, 3.958, 23.839], [3.729, 8.667, 15.26], [8.049, 5.839, 18.19], [8.363, 2.209, 21.886], [3.408, 2.075, 19.514], [2.494, 4.061, 12.755], [3.163, 7.458, 23.842], [9.778, 7.456, 22.371], [4.53, 3.959, 22.366], [2.994, 3.436, 15.939], [4.366, 7.688, 20.273], [0.018, 5.728, 17.356], [8.751, 9.155, 19.579], [0.391, 5.706, 22.084], [1.845, 6.973, 19.747], [7.598, 9.652, 14.716], [8.661, 9.893, 17.675], [0.39, 2.206, 22.086], [0.104, 0.673, 17.83], [9.559, 0.44, 20.286], [7.023, 0.171, 19.674], [0.722, 7.456, 23.896], [1.867, 9.205, 23.47], [9.779, 3.956, 22.372], [1.762, 0.73, 16.55], [8.412, 7.458, 23.845], [8.412, 0.457, 23.843], [1.298, 10.004, 13.9], [5.452, 9.332, 19.445], [4.53, 0.46, 22.368], [5.127, 3.023, 16.004], [5.641, 9.209, 22.08], [5.843, 9.038, 17.472], [8.363, 5.71, 21.886], [9.647, 7.364, 20.209], [7.803, 7.753, 13.958], [6.728, 4.014, 16.374], [0.037, 5.978, 12.314], [2.085, 9.193, 19.816], [6.939, 3.511, 19.893], [4.895, 3.284, 14.036], [3.56, 9.419, 18.388], [4.063, 3.894, 20.284], [0.884, 8.013, 13.694], [3.058, 1.581, 13.309], [7.33, 6.871, 15.865], [1.768, 0.348, 11.866], [4.296, 1.988, 17.787], [1.792, 5.371, 11.222], [1.19, 1.872, 14.847], [4.343, 0.451, 20.285], [4.081, 10.355, 16.514], [9.14, 2.066, 18.174], [3.004, 0.909, 10.332], [8.668, 5.003, 16.105], [7.036, 7.95, 19.479], [1.658, 1.159, 19.204]]}, "structure_after_r2SCAN": {"cell_angstrom": [10.5, 10.5, 29.0], "elements": "Si Si O O Si O Si O O O O O Si O O O Si O O O O Si O O Si O O O O O Si O O O O O O Si O O Si O O O Si O O O O O O Si O Si O O O Si O Si Si O Si Si Si Si Si O Si O Si O O O O Hf O Hf O O Hf O O Hf Hf Hf O Hf Hf O Hf O O O O O O O O Hf Hf O O O Hf Hf O Hf O O O O O Hf O O Hf Hf O O O Hf O O O O O Hf O O O Hf Hf O O O O Hf Hf Hf O O O O Ce O O Ce O O O O Ce O O Y O Y Ce O Y O O Y O O", "tags": "1110110010101001010011110011100110001110111001110010000001111010000001102221222211111211211112222121222122122211211222111121112111222122112121211111111111111111111111", "positions_angstrom": [[9.95, 8.743, 10.833], [8.936, 5.35, 12.3], [9.586, 7.54, 9.818], [8.092, 8.083, 7.569], [0.29, 3.084, 8.869], [0.996, 8.946, 11.189], [3.524, 4.917, 7.594], [3.116, 3.634, 6.65], [5.394, 7.985, 12.109], [4.098, 6.416, 5.102], [4.425, 3.128, 11.378], [0.769, 2.7, 5.673], [4.189, 6.912, 12.495], [2.774, 8.664, 6.072], [2.64, 6.227, 7.235], [7.667, 1.442, 9.467], [5.498, 5.743, 5.735], [0.66, 4.508, 9.48], [1.29, 6.825, 5.147], [4.812, 10.078, 5.666], [4.761, 9.604, 10.143], [4.653, 4.408, 10.453], [2.013, 6.515, 15.153], [9.262, 8.537, 12.284], [6.309, 0.128, 5.861], [5.06, 5.32, 7.241], [-0.026, 3.927, 15.473], [4.343, 5.713, 11.394], [3.553, 4.612, 9.225], [6.863, 2.955, 7.304], [2.055, 2.389, 6.629], [5.116, 1.684, 9.035], [4.489, 6.602, 14.06], [10.346, 6.828, 7.488], [1.585, 2.335, 8.188], [8.13, 5.674, 8.582], [8.884, 3.834, 11.758], [8.089, 0.333, 10.558], [7.109, 9.614, 10.958], [6.619, 6.899, 5.678], [9.534, 2.402, 11.583], [0.207, 2.109, 12.626], [6.274, 7.328, 9.73], [3.594, 10.123, 8.102], [2.75, 7.057, 5.841], [7.838, 6.085, 11.304], [6.15, 4.583, 9.883], [9.446, 10.098, 10.08], [6.418, 1.572, 5.101], [9.166, 7.465, 5.247], [8.41, 1.252, 11.845], [3.431, 10.082, 6.495], [10.021, 4.987, 5.736], [7.791, 7.989, 5.961], [2.642, 0.963, 6.131], [6.151, 4.342, 5.127], [6.517, 0.387, 7.446], [3.511, 7.188, 15.263], [2.648, 7.29, 12.312], [5.876, 8.614, 10.664], [4.116, 0.416, 9.401], [9.66, 3.036, 7.656], [7.096, 5.896, 9.864], [9.029, 7.041, 8.408], [10.364, 6.546, 5.877], [6.956, 3.012, 5.671], [6.589, 1.735, 8.331], [8.534, 3.008, 5.274], [9.867, 3.431, 6.082], [10.28, 2.162, 10.142], [3.604, 3.101, 12.838], [7.341, 9.453, 5.408], [5.633, 7.75, 23.651], [8.025, 9.499, 21.643], [2.825, 0.749, 23.598], [3.288, 6.03, 19.402], [5.304, 2.5, 21.84], [9.442, 0.746, 22.129], [5.632, 0.75, 23.651], [2.776, 9.501, 21.641], [6.05, 7.266, 17.349], [8.285, 5.527, 13.763], [9.302, 4.592, 19.973], [-0.138, 6.068, 19.071], [1.413, 4.984, 16.315], [6.777, 9.499, 23.228], [-0.035, 9.562, 18.477], [7.741, 2.182, 19.547], [4.191, 7.75, 22.124], [5.667, 1.331, 15.75], [7.565, 0.567, 15.887], [5.277, 6.033, 18.861], [9.626, 7.781, 14.768], [5.304, 5.999, 21.839], [2.775, 2.501, 21.642], [0.383, 0.746, 23.654], [2.775, 6.003, 21.642], [9.428, 1.259, 15.636], [8.073, 4.251, 23.603], [7.074, 5.615, 19.752], [1.529, 5.997, 23.229], [5.632, 4.251, 23.652], [0.054, 9.498, 21.841], [4.14, 6.736, 16.691], [6.778, 5.999, 23.229], [1.528, 2.497, 23.229], [1.834, 4.945, 18.363], [6.778, 2.499, 23.229], [0.383, 4.248, 23.657], [2.824, 4.25, 23.597], [3.266, 8.763, 15.047], [7.788, 6.119, 18.031], [8.025, 2.501, 21.644], [3.055, 2.365, 19.301], [2.36, 4.116, 12.606], [2.825, 7.75, 23.6], [9.441, 7.747, 22.129], [4.192, 4.251, 22.125], [2.691, 3.581, 15.777], [4.024, 7.994, 20.016], [-0.272, 5.957, 17.152], [8.42, 9.432, 19.372], [0.053, 5.998, 21.842], [1.534, 7.232, 19.45], [7.312, 9.786, 14.515], [8.313, 10.162, 17.473], [0.052, 2.498, 21.844], [-0.241, 0.932, 17.641], [9.235, 0.733, 20.033], [6.68, 0.463, 19.443], [0.385, 7.747, 23.654], [1.53, 9.496, 23.228], [9.441, 4.247, 22.13], [1.457, 0.863, 16.398], [8.074, 7.75, 23.604], [8.074, 0.748, 23.602], [1.067, 10.229, 13.744], [5.122, 9.632, 19.179], [4.192, 0.751, 22.126], [4.86, 3.188, 15.911], [5.303, 9.5, 21.838], [5.506, 9.265, 17.201], [8.025, 6.002, 21.644], [9.337, 7.653, 19.989], [7.722, 7.87, 13.803], [6.457, 4.159, 16.323], [-0.084, 5.993, 12.249], [1.784, 9.439, 19.554], [6.604, 3.775, 19.694], [4.711, 3.464, 13.951], [3.239, 9.704, 18.122], [3.756, 4.187, 20.046], [0.816, 8.197, 13.634], [2.918, 1.662, 13.255], [7.042, 7.015, 15.68], [1.571, 0.555, 11.717], [3.997, 2.19, 17.616], [1.681, 5.472, 11.134], [0.954, 2.039, 14.708], [3.972, 0.716, 20.048], [3.737, 10.533, 16.203], [8.834, 2.38, 17.944], [2.961, 0.987, 10.284], [8.39, 5.124, 16.004], [6.709, 8.255, 19.228], [1.312, 1.449, 18.991]]}, "run_times": ["melt and quench of 2 cells with the learned potential PET-MAD, 64 runs (166 atoms): 2,122 to 6,489 s each on 4 vCPUs (AMD EPYC, Intel Xeon).", "r²SCAN relaxation, 128 runs (166 atoms): 437 to 18,633 s each on 16 vCPUs (AMD EPYC, Intel Xeon).", "HSE06 single point, 4 runs (166 atoms): 492 to 839 s each on 16 vCPUs (AMD EPYC)."]}